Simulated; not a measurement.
{"formula": "Cr5Al8", "space_group": "I-43m", "property": "magnetic ground state among collinear orders", "method": {"name": "r²SCAN", "program": "dft", "known_error": "On metals of V to Ni other than oxides and halides in our tests, it told rightly whether a magnet has a net moment or is an antiferromagnet in 82 of 96, made strong magnets' net moments 14% too large on average, and gave moments to 13 of 22 that have no magnetic order. Its competing phases and elements may have used any of our builds. Put on one zero, their energies agreed within 0.13 meV per atom in nine of ten, but about one magnetic run in fifty ended in another state."}, "notes": ["The moments are spins alone, and a site's is that within a sphere whose radius is about 0.4 of its atom's shortest bond.", "A label such as Cr1 counts that element's sites, in the structure's order.", "r²SCAN puts the magnetic metals Cr, Fe and Co too low in energy beside many of their compounds, so one that has been made can seem unstable, most of all where that element is among its competing phases.", "Plain r²SCAN's moments in the antiferromagnetic metals that we tested were about right where the measured ones are large, but 1 to 2 μB too high where those are about 2 μB or less. Plain r²SCAN also gives moments, small or large, to many metals that have no magnetic order.", "r²SCAN's large moments on Cr made several metals' volumes over 5% too large in our tests."], "caution": "Some of these results are doubtful; see the notes after them.", "structure": {"cell": {"a": 9.129}, "sites": [["Cr", "8c", 0.1703, 0.1703, 0.1703], ["Cr", "12e", 0.3474, 0, 0], ["Al", "8c", 0.388, 0.388, 0.388], ["Al", "24g", 0.182, 0.182, 0.4718]], "relaxed_in": "r²SCAN", "starting_structure": "a calculated one from the Open Quantum Materials Database"}, "values": {"magnetic_order": "antiferromagnetic", "kind_of_order_is_decided_in_this_method": true, "net_moment_μB_per_formula_unit": 0.0, "site_moments_μB": {"Cr1": [2.74, -2.74], "Cr2": [2.85, -2.85], "Al1": [0.04, -0.04]}, "list_of_orders": [{"order": "the ground state's order (spins opposed in all of the Cr1–Cr2 pairs at 2.73 Å and none at 4.26 Å)", "energy_meV_per_magnetic_atom": -330}, {"order": "spins opposed in 3/4 of the Cr1–Cr2 pairs at 2.73 Å and 1/4 at 4.26 Å", "energy_meV_per_magnetic_atom": -163}, {"order": "spins opposed in 1/4 of the Cr1–Cr2 pairs at 2.73 Å and 3/4 at 4.26 Å", "energy_meV_per_magnetic_atom": -81}, {"order": "spins opposed in all of the Cr1–Cr2 pairs at 2.73 Å and all at 4.26 Å", "energy_meV_per_magnetic_atom": -49}, {"order": "parallel spins", "energy_meV_per_magnetic_atom": 0}]}, "ground_state": {"method": "r²SCAN", "program": "dft", "energy_above_hull_meV_per_atom": 61}, "notes_on_the_results": {"notes": ["By their coarse meshes of k-points, the list's energies can be several meV off.", "Spins are opposed in all of the Cr1–Cr2 pairs at 2.73 Å and in none of the Cr2–Cr2 pairs at 2.79 Å. The spins form alternating (100) layers, 1.6 Å apart.", "This is the lowest state found from 53 collinear starts. The list's distances and energies, per Cr, are from rougher runs with fewer k-points, on one structure close to the final one. With the two compared states relaxed and with the full k-points, this state lies 263 meV per Cr below parallel spins. The list leaves out further states, from +27 up."]}}